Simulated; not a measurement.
{"formula": "Ba2CrNbS6", "space_group": "C2/m", "property": "magnetic ground state among collinear orders", "method": {"name": "r²SCAN", "program": "dft", "known_error": "On insulators without a U in our tests, it told rightly whether a magnet has a net moment or is an antiferromagnet in 124 of 135, missed measured ordered moments by 0.4 μB on average, and gave an order to 9 of 22 that really have none. Its competing phases and elements may have used one too. Put on one zero, their energies agreed within 0.13 meV per atom in nine of ten, but about one magnetic run in fifty ended in another state."}, "notes": ["The moments are spins alone, and a site's is that within a sphere whose radius is about 0.4 of its atom's shortest bond.", "A label such as S4 counts that element's sites, in the structure's order."], "caution": "Some of these results are doubtful; see the notes after them.", "values": {"magnetic_order": "antiferromagnetic", "kind_of_order_is_decided_in_this_method": true, "net_moment_μB_per_formula_unit": 0.0, "site_moments_μB": {"Cr": [2.61, -2.61], "S4": [0.03, -0.03]}, "list_of_orders_from_another_structure_or_filling": [{"order": "the ground state's order (spins opposed in all of the Cr–Cr pairs at 5.84 Å and 2/3 at 6.83 Å)", "energy_meV_per_magnetic_atom": -33}, {"order": "spins opposed in all of the Cr–Cr pairs at 5.84 Å and 5/9 at 6.83 Å", "energy_meV_per_magnetic_atom": -28}, {"order": "spins opposed in none of the Cr–Cr pairs at 5.84 Å and 2/3 at 6.83 Å", "energy_meV_per_magnetic_atom": -27}, {"order": "spins opposed in all of the Cr–Cr pairs at 5.84 Å and 1/3 at 6.83 Å", "energy_meV_per_magnetic_atom": -26}, {"order": "parallel spins", "energy_meV_per_magnetic_atom": 0}]}, "structure": {"cell": {"a": 11.84, "b": 6.819, "c": 12.382, "beta": 112.58}, "sites": [["Ba", "4i", 0.1276, 0, 0.3667], ["Ba", "4i", 0.2868, 0, 0.8772], ["Cr", "4i", 0.4266, 0, 0.2432], ["Nb", "2a", 0, 0, 0], ["Nb", "2d", 0, 0.5, 0.5], ["S", "4i", 0.222, 0, 0.1001], ["S", "4i", 0.3671, 0, 0.6106], ["S", "8j", 0.0147, 0.2516, 0.8652], ["S", "8j", 0.1226, 0.257, 0.6425]], "relaxed_in": "r²SCAN", "starting_structure": "a calculated one from the Alexandria database"}, "ground_state": {"method": "r²SCAN", "program": "dft", "energy_above_hull_meV_per_atom": 24}, "notes_on_the_results": {"notes": ["By their coarse meshes of k-points, the list's energies can be several meV off.", "The runs in the list of orders had another structure, spin state or filling of the orbitals than the ground state, so their energies don't measure the coupling of its spins.", "The crystal's relaxation began in space group R-3m with 20 atoms in the primitive cell, and didn't keep that symmetry.", "Spins are opposed in all of the Cr–Cr pairs at 5.91 Å and in all at 6.79 Å.", "This is the lowest state found from nine collinear starts. The list's distances and energies, per Cr, are from rougher runs with fewer k-points, on the structure to which parallel spins first relaxed. With the two compared states relaxed and with the full k-points, this state lies 22 meV per Cr below parallel spins. The list leaves out further states, from −21 up. In the list, the state at 0 is a metal.", "Parallel spins gain 52 meV per Cr by a distortion that changes the crystal's symmetry, to which an opposed order led, and the comparison allows for that.", "Without a U, the gap in r²SCAN of a compound with moments on an open d shell can be several times too narrow."]}}